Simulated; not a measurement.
{"formula": "Ba5Sr4", "space_group": "I4/mmm", "property": "plasma frequency and Fermi velocity", "method": {"name": "r²SCAN", "program": "The DFT code and BoltzTraP2 26.3.1", "known_error": "In our tests on 28 metals, its plasma frequencies missed the measured ones by 13% in the median and were mostly too high, most of all in the magnets Fe and FeSn, at 1.7 and 2.6 times the measured."}, "notes": ["BoltzTraP2 interpolated the bands from 5280 irreducible k-points. The sums over the Fermi surface are at 300 K, without spin–orbit coupling. The plasma frequency is Drude's, unscreened. All electrons are taken to have one mean free path λ, which isn't calculated. Correlations that make electrons heavier are left out.", "These are the figures of the magnetic order that is given, and can change much with that order."], "caution": "The crystal's structure or ground state is in some doubt; see the notes after the results.", "values": {"plasma_frequency_eV": 1.63, "rms_fermi_velocity_1e5_m_per_s": 2.91, "resistivity_times_mean_free_path_1e-16_ohm_m2": 58.4, "lowest_plasma_frequency_eV": 1.41, "highest_plasma_frequency_eV": 2.01, "resistivity_times_mean_free_path_along_best_axis_1e-16_ohm_m2": 39.0, "resistivity_times_mean_free_path_along_worst_axis_1e-16_ohm_m2": 77.8}, "structure": {"cell": {"a": 14.831, "c": 5.094}, "sites": [["Ba", "2a", 0, 0, 0], ["Ba", "8h", 0.3325, 0.3325, 0], ["Sr", "8i", 0.3397, 0, 0]], "relaxed_in": "r²SCAN", "starting_structure": "a calculated one from the Alexandria database"}, "ground_state": {"method": "r²SCAN", "program": "dft", "energy_above_hull_meV_per_atom": 2, "magnetic_order": "ferromagnetic", "kind_of_order_is_decided_in_this_method": false}, "notes_on_the_results": {"notes": ["The plasma frequency is 1.41 eV in the ab plane and 2.01 along c, with a root mean square of 1.63.", "The resistivity times λ is 77.8 × 10⁻¹⁶ Ω m² in the ab plane and 39.0 along c, with a harmonic mean of 58.4.", "The mean plasma frequency is 1.32 eV for the majority spin and 0.96 eV for the minority spin, which add in squares. In these sums the two spins have 0.49 and 0.26 states per eV and atom, with root-mean-square velocities of 2.90 and 2.93 × 10⁵ m/s. With one relaxation time, the current's spin polarisation is 30%, in favour of the majority spin.", "The remaining notes are on the crystal's structure and ground state.", "The magnetic order is undecided, since the runs disagree on how the lowest states rank. DFT often gives a metal weak moments that the real one lacks, so this one's may not be real."]}, "run_times": {"this_property": ["r²SCAN single point with band energies, 18 runs (9 atoms, 160 k-points, spin-polarised): from 24 s (bands at 26 k-points) to 2.1 min (bands at 1,056 k-points) on 16 vCPUs (AMD EPYC), summing to 23 min.", "BoltzTraP2, band interpolation and Boltzmann transport, 6 runs (9 atoms): from 4 s (21 bands, 26 irreducible k-points) to 50 s (21 bands, 1,851 irreducible k-points) on 4 vCPUs (AMD EPYC), summing to 83 s.", "BoltzTraP2, band interpolation and Boltzmann transport (9 atoms, 21 bands, 5,280 irreducible k-points): 2.4 min on 32 vCPUs (AMD EPYC).", "Together these used 7.6 vCPU-hours."]}}